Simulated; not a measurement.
{"formula": "Tl2PbPuSe4", "space_group": "P2/m", "property": "band gap", "method": {"name": "HSE06, without phonons or spin–orbit coupling", "program": "dft", "known_error": "We have no test on such magnets, and in our tests on four magnetic dioxides of actinides HSE06 missed the measured gap by 0.3 eV on average."}, "notes": ["Whether the gap is direct is judged in the zone of the magnetic cell, which is twice as large as the crystal's primitive cell and folds its bands.", "Spin–orbit coupling, which is left out, may narrow or close this gap.", "In our tests on 186 insulators with lead, it took 0.3 eV off the gap in the median, and up to 1.4.", "HSE06 with spin–orbit coupling isn't set up here for magnets.", "The remaining notes are on the crystal's structure and ground state.", "A partly filled 5f shell has several states in r²SCAN, and a calculation can end in one that is up to 0.1 eV per atom above the lowest, with another gap and another ranking of the magnetic orders.", "r²SCAN puts the filled 5f levels of plutonium too high and the empty ones too low, which can close a gap.", "r²SCAN+rVV10 can give a metal moments that are too large, or that the real one lacks, and can choose the wrong order."], "caution": "The crystal's structure or ground state is in some doubt; see the notes after the results.", "values": {"band_gap_eV": 0.07, "gap_type": "indirect", "least_direct_gap_eV": 0.12}, "structure": {"cell": {"a": 7.44, "b": 4.274, "c": 7.87, "beta": 108.05}, "sites": [["Tl", "1a", 0, 0, 0], ["Tl", "1e", 0.5, 0.5, 0], ["Pb", "1f", 0, 0.5, 0.5], ["Pu", "1g", 0.5, 0, 0.5], ["Se", "2m", 0.2629, 0, 0.7166], ["Se", "2n", 0.2801, 0.5, 0.2898]], "relaxed_in": "r²SCAN+rVV10", "starting_structure": "a calculated one from the Alexandria database"}, "ground_state": {"method": "r²SCAN+rVV10", "program": "dft", "energy_above_hull_meV_per_atom": 14, "band_gap_eV": 0.0, "band_gap_with_spin_orbit_eV": 0.0, "magnetic_order": "antiferromagnetic"}, "notes_on_the_results": {"notes": ["The remaining notes are on the crystal's structure and ground state.", "The ground state's moments on plutonium are the spins alone, without the orbital moments that spin–orbit coupling brings. The real moments on plutonium, and their order, may be quite different, or they may vanish.", "The ground state's bands, in r²SCAN+rVV10, touch or overlap only slightly, and that functional can close a real gap.", "Spin–orbit coupling takes the ground state's density of states at the Fermi level from 0.16 to 0.00 per eV per atom."]}, "run_times": {"this_property": ["HSE06 single point with band energies, 5 runs (16 atoms, 48 k-points, spin-polarised): from 16 min (bands at 6 k-points) to 32 min (bands at 11 k-points) on 32 vCPUs, summing to 1.8 h.", "PBEsol+U single point, 2 runs (16 atoms, 6 k-points, spin-polarised): 25 to 63 s each on 4 vCPUs (Intel Xeon).", "PBEsol+U search for the lowest filling of the orbitals (16 atoms, 6 k-points, spin-polarised, light settings): 3.5 min on 4 vCPUs (Intel Xeon).", "Together these used 57 vCPU-hours."]}}